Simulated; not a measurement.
{"formula": "GdHPo", "space_group": "P-6m2", "property": "refractive index and optical absorption", "method": {"name": "r²SCAN by independent particles, moved to HSE06's gap, without excitons, local fields, phonons or spin–orbit coupling", "program": "dft", "known_error": "We have no test on magnets, and in our tests on 54 other crystals with direct gaps over 1.2 eV, it missed the refractive index measured below the gap by 3% on average."}, "notes": ["In a magnet one shift for all transitions is crude, and those within an ion's own shell, which colour many such crystals, are missing. If p, d or f levels of Po form a band edge, spin–orbit coupling mixes them, which can brighten a weak or forbidden transition, though not one that parity forbids. r²SCAN misplaces the f levels of Gd, so the transitions from or to them are unreliable.", "The onsets share the error of HSE06's gap. We have no test against measurement on compounds of Po or At, and in our tests on 56 of Tl, Pb or Bi, HSE06 without spin–orbit coupling missed the measured gap by 0.5 eV on average, and was usually too wide.", "The remaining notes are on the crystal's structure and ground state.", "Nearly all the compounds of Po from which the hull is built are copies of like elements' compounds, so a missing competing phase is likelier than usual.", "Without spin–orbit coupling, the gap in r²SCAN of a compound of Pb, Bi or Po can be far wider than the real one, as it is in PbTe and Bi₂Te₃.", "With spin–orbit coupling a gap in r²SCAN is usually too narrow, so it needn't be nearer the real one than the gap without.", "r²SCAN can choose the wrong magnetic order, or give one to a crystal that really has none."], "caution": "Some of these results are doubtful; see the notes after them.", "structure": {"cell": {"a": 4.104, "c": 4.398}, "sites": [["Gd", "1a", 0, 0, 0], ["H", "1c", "1/3", "2/3", 0], ["Po", "1f", "2/3", "1/3", 0.5]], "relaxed_in": "r²SCAN", "starting_structure": "a guess, made by putting other elements into another crystal's structure, with its cell estimated from like compounds, by learned potentials and a fit to DFT's volumes"}, "values": {"refractive_index_at_long_wavelengths": 3.21, "electronic_permittivity": 10.3, "refractive_index_at_589_nm": 3.85, "refractive_index_at_589_nm_by_polarisation": {"across c": 3.76, "along c": 4.04}, "birefringence_at_long_wavelengths": 0.223, "birefringence_at_589_nm": 0.283, "abbe_number": null, "onset_of_direct_absorption_at_1_per_μm_eV": 2.21, "onset_above_band_gap_eV": 0.06, "onset_of_direct_absorption_at_10_per_μm_eV": 2.49, "direct_absorption_at_589_nm_per_μm": 0, "efficiency_of_an_ideal_solar_cell_0.5_μm_thick_by_direct_absorption_percent": 18.1}, "ground_state": {"method": "r²SCAN", "program": "dft", "energy_above_hull_meV_per_atom": 0, "magnetic_order": "antiferromagnetic"}, "notes_on_the_results": {"notes": ["Every transition is moved up by 0.19 eV, which makes the least direct gap 2.15 eV, as in HSE06. That is also its band gap.", "The transition across r²SCAN's least direct gap is forbidden or nearly so: its Kane energy 2|p|²/m is under 0.01 eV. The first transition at that point whose mean Kane energy is 1 eV or more lies 0.10 eV higher.", "The polarisations' onsets lie close together: their spread, from where one reaches 1 per μm to where all do, is 0.04 eV.", "Up to 9 eV, the mean ε₂, smoothed by 0.1 eV, has peaks of 10 at 2.8 eV, 15 at 3.4 eV and 16 at 4.5 eV.", "The mean index rises by 1.0889 from 656 to 486 nm, for an Abbe number of 2.6, which doesn't count, since the crystal absorbs at or near those wavelengths.", "Sunlight (AM1.5G) offers 11.4 mA/cm² above the band gap of 2.15 eV, of which a film 500 nm thick on a mirror, with no reflection at its front, absorbs 10.6. With only the radiative loss of a perfect absorber with that gap, a film's efficiency would be 18.1%.", "Spin–orbit coupling, which is left out, narrows the band gap by an estimated 0.60 eV, and may move the onsets by as much. The absorption at 589 nm could then be much stronger. A solar cell's efficiency could be far from this one."]}, "run_times": {"this_property": ["HSE06 single point with band energies (6 atoms, 75 k-points, bands at 8 k-points, spin-polarised): 52 s on 16 vCPUs (Intel Xeon).", "PBEsol+U single point (6 atoms, 32 k-points, spin-polarised): 9 s on 4 vCPUs (Intel Xeon).", "HSE06 single point (6 atoms, 75 k-points, spin-polarised): 21 s on 16 vCPUs (Intel Xeon).", "r²SCAN single point with independent-particle optics, 2 runs (6 atoms, 405 k-points, spin-polarised): 77 s (1 k-point for the optics, 35 empty bands) and 20 min (49 empty bands, k·p interpolation between the k-points) on 4 vCPUs (Intel Xeon).", "Together these used 1.8 vCPU-hours."]}}